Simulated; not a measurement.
{"formula": "NdAuSn", "space_group": "P6_3mc", "property": "optical response and colour of a metal", "method": {"name": "r²SCAN", "program": "our DFT code", "known_error": "In our tests on 21 metals, its reflectance near 633 nm missed the measured one by 4 percentage points in the median, but by 19 to 28 in copper, TiN and AuAl₂, and in an earlier test by 38 in VN."}, "notes": ["The spectrum is that of independent particles, without local fields or spin–orbit coupling. The free electrons' damping isn't calculated, but taken as 0.1 eV. The transitions between bands are smeared by 0.1 eV, and their lifetimes, which would smooth peaks and dips, are left out.", "A reflectance is a flat surface's at normal incidence, and the colour is that of its mirror reflection in daylight. They and ε are means over polarisations. The film is free-standing and has that mean ε, and the sunlight is AM1.5G. The sphere is far smaller than the wavelength, and a value for a range is a mean over photon energy.", "r²SCAN puts the filled d bands of Au too high, so any transitions from them begin too low, in a true metal by some tenths of an eV. The 4f electrons of Nd are held in the core, so every transition from or to them is missing.", "The remaining notes are on the crystal's structure and ground state.", "Nd is calculated as trivalent, with its 4f electrons held in the core, so their moment and levels are left out. Its PAW file is pslibrary's, regenerated with an added f projector that was set by agreement with VASP.", "The ground state's values with spin–orbit coupling are our DFT code's without it, plus the changes that VASP finds in r²SCAN, since our DFT code can't add it with our PAW files that hold 4f electrons in the core."], "caution": "Some of these results are doubtful; see the notes after them.", "values": {"unscreened_plasma_energy_of_free_electrons_eV": null, "polarisation_of_plasmon_and_onset": "none, as they are those of the mean ε", "lowest_plasmon_eV": null, "interband_onset_eV": null, "reflectance_percent": {"450 nm": 48, "550 nm": 59, "633 nm": 60, "650 nm": 59}, "permittivity_at_633_nm": {"ε1": 11, "ε2": 38}, "interband_ε2": {"0.5 eV": 2.6, "0.75 eV": 17, "1 eV": 16, "1.25 eV": 15, "1.5 eV": 20, "2 eV": 38, "3 eV": 14, "5 eV": 7.6}, "colour_CIELAB": {"L*": 81, "a*": -3, "b*": 9, "C*": 9}, "sunlight_absorbed_by_an_opaque_piece_percent": 47, "daylight_through_a_10_nm_film_percent": 16, "width_of_hyperbolic_range_eV": 0.0, "absorption_of_a_small_sphere_in_water_um2_per_um3": {"400 to 700 nm": 13, "700 to 1350 nm": 2.3}, "mean_interband_ε2_from_800_to_2500_nm": 15}, "structure": {"cell": {"a": 4.741, "c": 7.71}, "sites": [["Nd", "2a", 0, 0, 0], ["Au", "2b", "1/3", "2/3", 0.1832], ["Sn", "2b", "1/3", "2/3", 0.7753]], "relaxed_in": "r²SCAN", "starting_structure": "a calculated one from the Materials Project"}, "ground_state": {"method": "r²SCAN", "program": "our DFT code", "energy_above_hull_meV_per_atom": 22, "magnetic_order_without_4f_moments": "none"}, "notes_on_the_results": {"notes": ["In this method it is a semimetal, whose few free carriers depend on how the Fermi level is smeared. Their plasma energy comes out about 1.5 eV (1.6 across c and 1.0 along c), which is too rough to count as a value, and the plasmon gets none either.", "Up to 8 eV, the mean ε₂ of the transitions between bands has local peaks of 20 at 0.9 eV and 38 at 2.0 eV. It is already over 1 at 0.3 eV, the lowest energy that is looked at, so no onset is given.", "At 633 nm, depending on the polarisation, it reflects 58% across c and 63% along c, a contrast of 5 points.", "The absorption of a small sphere of it in water has no strong, clear peak between 0.5 and 5 eV, but rises to 71 μm² per μm³ by 5 eV. The sphere's plasmon needs ε₁ near −3.5 and a small ε₂.", "From 2.10 eV to 3.51 eV, ε₁ is negative for one polarisation and positive for another, and that is the widest of several such stretches. But to count as hyperbolic it has to be larger in size than ε₂ in both, and no such range is 0.05 eV wide. Within that stretch it comes nearest at 2.87 eV, where ε is 3.2 + 15i across c and −2.6 + 12i along c.", "The remaining notes are on the crystal's structure and ground state.", "The crystal lies 22 meV per atom above another structure of this formula, one built by analogy with a form of SmAuSn, in space group F-43m."]}, "run_times": {"this_property": ["Our DFT code, r²SCAN single point with independent-particle optics (6 atoms, 486 k-points, 53 empty bands): 15 min on 4 vCPUs (AMD EPYC)."]}}